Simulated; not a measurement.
{"formula": "Ca3Th2PuP6", "space_group": "C2/m", "property": "relaxed structure and formation energy", "method": {"name": "r²SCAN+rVV10", "program": "dft", "known_error": "On compounds of Pa to Cm in our tests, with or without rVV10, it missed over 50 measured formation enthalpies by 0.07 to 0.08 eV per atom and 147 volumes by 2.2% on average."}, "notes": ["A learned potential took the relaxation's first steps, and DFT finished it. No distortion of lower symmetry was looked for, except any that an order of spins or orbitals brings, so the crystal may be unstable against one.", "The values with spin–orbit coupling rest on a further run, with no atom moved and the spins started along c. All the others leave it out. With Pa to Cm we haven't tested the coupling's effect on the formation energy against measurement, and it can differ much between functionals and between programs.", "The hull is built from a list of measured and predicted phases of these elements, in the same method. Most of those were relaxed by a learned potential and then loosely by DFT, which in a few left the potential's cell as it was.", "In our tests the cohesive energies of Th to Cm missed by up to 1 eV per atom.", "The density takes Pu's mass number as 244.", "A label such as Ca1 counts that element's sites, in the structure's order.", "Our list of phases has no other structure of this formula, so none was compared.", "A partly filled 5f shell has several states in r²SCAN, and a calculation can end in one that is up to 0.1 eV per atom above the lowest, with another gap and another ranking of the magnetic orders.", "The moments on plutonium are the spins alone, without the orbital moment, which opposes the spin and is usually as large or larger. The real moments on plutonium, and their order, may be quite different, or they may vanish. With five 5f electrons plutonium's real moment is about 1 μB at most, and with six it is zero, so a larger spin here doesn't mean a larger real moment.", "Thorium and plutonium have no stable isotopes, so this crystal is radioactive.", "Its gap is called direct or indirect in the zone of the magnetic cell, which is twice as large as the crystal's primitive cell and folds its bands.", "r²SCAN+rVV10 can choose the wrong magnetic order, or give one to a crystal that really has none."], "caution": "Some of these results are doubtful; see the notes after them.", "structure": {"cell": {"a": 7.193, "b": 12.429, "c": 7.102, "beta": 109.63}, "sites": [["Ca", "2a", 0, 0, 0], ["Ca", "4g", 0, 0.3326, 0], ["Th", "4h", 0, 0.1661, 0.5], ["Pu", "2d", 0, 0.5, 0.5], ["P", "4i", 0.252, 0, 0.7366], ["P", "8j", 0.2424, 0.337, 0.7369]], "relaxed_in": "r²SCAN+rVV10", "before_relaxation": {"source": "a calculated one from the Alexandria database", "space_group": "C2/m", "cell": {"a": 7.194, "b": 12.456, "c": 7.117, "beta": 109.68}, "sites": [["Ca", "2a", 0, 0, 0], ["Ca", "4g", 0, 0.3325, 0], ["Th", "4h", 0, 0.1665, 0.5], ["Pu", "2d", 0, 0.5, 0.5], ["P", "4i", 0.2532, 0, 0.7342], ["P", "8j", 0.2414, 0.3372, 0.7357]]}}, "values": {"formation_energy_eV_per_atom": -1.529, "energy_above_hull_meV_per_atom": 12, "cohesive_energy_eV_per_atom": 5.22, "band_gap_eV": 0.35, "gap_is_direct": false, "least_direct_gap_eV": 0.55, "density_g_per_cm3": 5.63, "volume_Å3_per_atom": 24.92, "magnetic_order": "antiferromagnetic", "kind_of_order_is_decided_in_this_method": true, "net_moment_μB_per_formula_unit": 0.0, "formation_energy_with_spin_orbit_eV_per_atom": -1.539, "band_gap_with_spin_orbit_eV": 0.31, "dimensions_of_bonding": 3, "is_polar": false, "nearest_neighbours_Å": {"Pu–P": 2.83, "Th–P": 2.89, "Ca–P": 2.95}, "neighbours": {"Ca1": "6 P (4 at 2.95 and 2 at 3.01 Å) [CaP₆ octahedron, angles 87 to 93°]", "Ca2": "6 P (2 at 2.95, 2 at 2.96 and 2 at 3.01 Å) [CaP₆ octahedron]", "Th": "6 P (4 at 2.89 and 2 at 2.90 Å) [ThP₆ octahedron, angles 86 to 93°]", "Pu": "6 P at 2.83 Å [PuP₆ octahedron]", "P1": "1 Pu at 2.83 Å, 2 Th at 2.89 Å and 3 Ca (2 at 2.96 and 1 at 3.01 Å)", "P2": "1 Pu at 2.83 Å, 2 Th at 2.89 and 2.90 Å and 3 Ca (2 at 2.95 and 1 at 3.01 Å)"}, "lowest_mixture_of_other_formulas": [{"formula": "CaThP2", "space_group": "R-3m", "share_of_atoms": 0.6, "formation_energy_eV_per_atom": -1.625, "structure_is_from": "Alexandria"}, {"formula": "CaP", "space_group": "P-62m", "share_of_atoms": 0.2, "formation_energy_eV_per_atom": -1.288, "structure_is_from": "the Materials Project"}, {"formula": "ThPu5P6", "space_group": "C2/m", "share_of_atoms": 0.2, "formation_energy_eV_per_atom": -1.541, "structure_is_from": "Alexandria"}], "energy_above_that_mixture_meV_per_atom": 12}, "notes_on_the_results": {"notes": ["Through its 6 P, each Ca shares edges with 6 Ca, 4 Th and 2 Pu, and corners with 4 Th and 2 Pu. Through its 6 P, Th shares edges with 6 Ca, 3 Th and 3 Pu, and corners with 6 Ca. Through its 6 P, Pu shares edges with 6 Ca and 6 Th, and corners with 6 Ca.", "The formation energy is relative to fcc Ca, fcc Th, distorted δ-Pu (not its usual form, antiferromagnetic in r²SCAN+rVV10, unlike the real metal) and black P (measured enthalpies usually start from red P or else from white P, which lies higher).", "Spin–orbit coupling changes the gap by at most a third, and on average narrows the direct gaps by under a third of the least one, so the bands are taken not to be inverted by it.", "A run with spin–orbit coupling can settle in several states, so it was started both afresh and from the saved density of a run without the coupling. The start from the density gives the values with the coupling, since it ended 127 meV per Pu atom below the fresh start, which had no gap, or one under 0.05 eV. These starts can't rule out a still lower state. Each run that read the density was on the DFT code, and its time includes a repeat of the run that saved it.", "In r²SCAN+rVV10, a gap as narrow as this crystal's is often half the real one, or less."]}, "run_times": {"relaxation_and_ground_state": ["The learned potential PET-OMat, first guess at the structure, which DFT may not use (12 atoms): 11 s on 4 vCPUs (AMD EPYC).", "r²SCAN+rVV10 single point (12 atoms, 36 k-points, spin-polarised): 1.7 min on 4 vCPUs (Intel Xeon).", "r²SCAN+rVV10 single point, 12 runs (spin-polarised): from 32 s (12 atoms, 4×4×4 k-mesh, light settings) to 4.2 min (24 atoms, 80 k-points) on 16 vCPUs (Intel Xeon), summing to 16 min.", "r²SCAN+rVV10 relaxation, 2 runs (spin-polarised): 3.0 min (12 atoms, 4×4×4 k-mesh, 6 steps) and 3.2 min (24 atoms, 30 k-points, 4 steps) on 16 vCPUs (Intel Xeon).", "r²SCAN+rVV10 single point with band energies, 4 runs (24 atoms, spin-polarised): from 94 s (24 k-points, bands at 11 k-points) to 6.0 min (80 k-points, bands at 94 k-points) on 16 vCPUs (Intel Xeon), summing to 17 min.", "r²SCAN+rVV10+SOC single point with band energies, 3 runs (24 atoms, 24 k-points): from 6.2 min (bands at 11 k-points) to 59 min (with a search for the band edges over many further k-points) on 16 vCPUs (Intel Xeon), summing to 89 min.", "Together these used 34 vCPU-hours."]}}